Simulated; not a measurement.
{"formula": "ScPt", "space_group": "Pnma", "property": "plasma frequency and Fermi velocity", "method": {"name": "r²SCAN", "program": "The DFT code and BoltzTraP2 26.3.1", "known_error": "In our tests on 28 metals, its plasma frequencies missed the measured ones by 13% in the median and were mostly too high, most of all in the magnets Fe and FeSn, at 1.7 and 2.6 times the measured."}, "notes": ["BoltzTraP2 interpolated the bands from 1573 irreducible k-points. The sums over the Fermi surface are at 300 K, without spin–orbit coupling. The plasma frequency is Drude's, unscreened. All electrons are taken to have one mean free path λ, which isn't calculated. Correlations that make electrons heavier are left out."], "caution": "The crystal's structure or ground state is in some doubt; see the notes after the results.", "structure": {"cell": {"a": 6.362, "b": 4.421, "c": 5.263}, "sites": [["Sc", "4c", 0.1814, 0.25, 0.1454], ["Pt", "4c", 0.0418, 0.25, 0.6623]], "relaxed_in": "r²SCAN", "starting_structure": "a calculated one from the Alexandria database"}, "values": {"plasma_frequency_eV": 3.71, "rms_fermi_velocity_1e5_m_per_s": 4.24, "resistivity_times_mean_free_path_1e-16_ohm_m2": 16.1, "lowest_plasma_frequency_eV": 2.96, "highest_plasma_frequency_eV": 4.15, "resistivity_times_mean_free_path_along_best_axis_1e-16_ohm_m2": 12.8, "resistivity_times_mean_free_path_along_worst_axis_1e-16_ohm_m2": 25.0}, "ground_state": {"method": "r²SCAN", "program": "dft", "energy_above_hull_meV_per_atom": 14, "magnetic_order": "none"}, "notes_on_the_results": {"notes": ["The plasma frequency is 4.15 eV along b, 3.90 along a and 2.96 along c, with a root mean square of 3.71. On their own k-mesh, these sums have 0.54 states per eV and atom at the Fermi level.", "The resistivity times λ is 12.8 × 10⁻¹⁶ Ω m² along b, 14.6 along a and 25.0 along c, with a harmonic mean of 16.1.", "The remaining notes are on the crystal's structure and ground state.", "The crystal lies 14 meV per atom above another structure of this formula, one from OQMD in space group Cmcm."]}, "run_times": {"this_property": ["r²SCAN single point with band energies (8 atoms, 300 k-points, bands at 100 k-points): 18 s on 4 vCPUs (AMD EPYC).", "r²SCAN single point with band energies, 7 runs (8 atoms, 300 k-points): from 8 s (bands at 240 k-points) to 22 s (bands at 786 k-points) on 16 vCPUs (AMD EPYC), summing to 94 s.", "BoltzTraP2, band interpolation and Boltzmann transport, 4 runs (8 atoms): from 3 s (5 bands, 100 irreducible k-points) to 13 s (6 bands, 1,573 irreducible k-points) on 4 vCPUs (AMD EPYC), summing to 25 s.", "Together these used 28 vCPU-minutes."]}}